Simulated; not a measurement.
{"formula": "Ca2Mg3Zn4", "space_group": "C2/m", "property": "plasma frequency and Fermi velocity", "method": {"name": "r²SCAN", "program": "The DFT code and BoltzTraP2 26.3.1", "known_error": "In our tests on 28 metals, its plasma frequencies missed the measured ones by 13% in the median and were mostly too high, most of all in the magnets Fe and FeSn, at 1.7 and 2.6 times the measured."}, "notes": ["BoltzTraP2 interpolated the bands from 6463 irreducible k-points. The sums over the Fermi surface are at 300 K, without spin–orbit coupling. The plasma frequency is Drude's, unscreened. All electrons are taken to have one mean free path λ, which isn't calculated. Correlations that make electrons heavier are left out."], "values": {"plasma_frequency_eV": 5.08, "rms_fermi_velocity_1e5_m_per_s": 6.7, "resistivity_times_mean_free_path_1e-16_ohm_m2": 13.7, "lowest_plasma_frequency_eV": 4.54, "highest_plasma_frequency_eV": 5.7, "resistivity_times_mean_free_path_along_best_axis_1e-16_ohm_m2": 11.5, "resistivity_times_mean_free_path_along_worst_axis_1e-16_ohm_m2": 16.3}, "structure": {"cell": {"a": 15.922, "b": 4.409, "c": 5.764, "beta": 102.27}, "sites": [["Ca", "4i", 0.3343, 0, 0.9331], ["Mg", "2a", 0, 0, 0], ["Mg", "4i", 0.1059, 0, 0.5569], ["Zn", "4i", 0.2657, 0, 0.3979], ["Zn", "4i", 0.492, 0, 0.7053]], "relaxed_in": "r²SCAN", "starting_structure": "a calculated one from the Alexandria database"}, "ground_state": {"method": "r²SCAN", "program": "dft", "energy_above_hull_meV_per_atom": 79, "magnetic_order": "none"}, "notes_on_the_results": {"notes": ["The plasma frequency is 5.70 eV along b, 4.92 at 26° from [10−1] and 4.54 at 25° from [101], with a root mean square of 5.08. On their own k-mesh, these sums have 0.48 states per eV and atom at the Fermi level.", "The resistivity times λ is 11.5 × 10⁻¹⁶ Ω m² along b, 14.0 at 18° from [10−1] and 16.3 at 33° from [101], with a harmonic mean of 13.7."]}, "run_times": {"this_property": ["r²SCAN single point with band energies, 11 runs (9 atoms, 240 k-points): from 7 s (bands at 112 k-points) to 41 s (bands at 2,430 k-points) on 16 vCPUs (Intel Xeon), summing to 4.1 min.", "BoltzTraP2, band interpolation and Boltzmann transport, 4 runs (9 atoms, 7 bands): from 7 s (112 irreducible k-points) to 34 s (2,430 irreducible k-points) on 4 vCPUs (AMD EPYC), summing to 61 s.", "BoltzTraP2, band interpolation and Boltzmann transport (9 atoms, 7 bands, 6,463 irreducible k-points): 1.8 min on 32 vCPUs (AMD EPYC).", "Together these used 2.1 vCPU-hours."]}}